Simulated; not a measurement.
{"formula": "Ag2ScInO4", "space_group": "P-3m1", "property": "lattice thermal conductivity", "of": {"temperature_K": 300}, "method": {"name": "the phonons' Boltzmann equation with three-phonon, four-phonon and isotope scattering, and wave-like tunnelling between branches, on forces from r²SCAN", "program": "The DFT code, phono3py 4.13 and FourPhonon 1.3, with our own scripts for the force constants", "known_error": "In our test of r²SCAN near 300 K on 44 crystals that are bonded in three dimensions, it lay typically 13% above single crystals' measured values and 50% above polycrystals', and one in ten was off by a factor of 2."}, "notes": ["The conductivity is a mean over directions, for the perfect lattice as it is at 0 K, whether or not that survives to this temperature.", "The force constants were fitted to the forces in 108 randomly displaced supercells, with Born charges found by perturbation theory with r²SCAN.", "The strongest bonds set the cubic forces' share, which says little of a loosely held atom.", "The carriers' medians are weighted by the heat that each mode carries, and that of the free path needn't be the product of the other two. These medians follow whichever modes still carry the heat, so more scattering can raise them.", "Branches are counted from the lowest at each wavevector.", "The phonons' mesh has 1,445 wavevectors, and a listed mode's share of the heat is that of all its equivalent wavevectors together. The modes nearest Γ also stand for the longer waves that the mesh misses, so their shares, and those of the lowest frequencies, depend on the mesh.", "Tunnelling between branches is in the conductivity, and is left out of the shares of the heat and of the medians.", "The grains' walls are taken to scatter every phonon. The values by axis within one grain include tunnelling.", "The crystal is taken as perfectly ordered, and any mixing of its elements on one kind of site, as in a solid solution, would usually lower the conductivity, and greatly if their masses differ widely.", "An element's sites are numbered in the order in which the structure lists them.", "Wavevectors q are in the reciprocal axes of the conventional cell.", "The remaining notes are on the crystal's structure and ground state.", "r²SCAN puts Cu's and Ag's filled d levels too high, so such a compound's gap is typically 0.8 to 1.5 eV too narrow, and can close."], "values": {"conductivity_W_per_m_K": 21, "conductivity_by_axis_W_per_m_K": {"a": 18, "b": 18, "c": 26}, "isotopically_pure_conductivity_W_per_m_K": 21, "conductivity_in_100_nm_grains_W_per_m_K": 11, "conductivity_by_axis_within_one_100_nm_grain_W_per_m_K": {"a": 11, "b": 11, "c": 12}, "frequency_below_which_heat_is_carried_in_100_nm_grains_cm-1": {"50%": 113, "90%": 276}, "percent_of_heat_by_the_lowest_three_branches_in_100_nm_grains": 18, "lattice_thermal_diffusivity_mm2_per_s": 8.8, "isochoric_heat_capacity_MJ_per_m3_K": 2.37, "heat_carriers": {"median_free_path_nm": 75, "median_speed_km_per_s": 3.2, "median_lifetime_ps": 24, "percent_of_heat_capacity_that_carries_half_the_heat": 1.9}, "frequency_below_which_heat_is_carried_cm-1": {"50%": 80, "90%": 208}, "percent_of_heat_by_frequency_cm-1": {"0 to 50": 41, "50 to 100": 23, "100 to 150": 17, "150 to 200": 8, "200 to 250": 4, "250 to 300": 3, "over 300": 5}, "percent_of_heat_by_branch": {"1": 19, "2": 13, "3": 5, "4": 4, "5": 12, "6": 8, "7 to 24": 38}, "modes_that_carry_the_most_heat": [{"branch": 2, "at": "q = (1/17, 1/17, 1/5)", "equivalent_wavevectors": 12, "frequency_cm-1": 37, "speed_km_per_s": 4.2, "lifetime_ps": 100, "percent_of_heat": 3.4}, {"branch": 1, "at": "q = (1/17, 0, 0)", "equivalent_wavevectors": 6, "frequency_cm-1": 10, "speed_km_per_s": 1.5, "lifetime_ps": 700, "percent_of_heat": 2.3}, {"branch": 5, "at": "q = (0, 0, 1/5)", "equivalent_wavevectors": 2, "frequency_cm-1": 39, "speed_km_per_s": 7.2, "lifetime_ps": 98, "percent_of_heat": 1.8}, {"branch": 2, "at": "q = (1/17, 0, 1/5)", "equivalent_wavevectors": 6, "frequency_cm-1": 31, "speed_km_per_s": 3.2, "lifetime_ps": 150, "percent_of_heat": 1.8}, {"branch": 2, "at": "q = (1/17, 0, 0)", "equivalent_wavevectors": 6, "frequency_cm-1": 21, "speed_km_per_s": 2.7, "lifetime_ps": 160, "percent_of_heat": 1.7}, {"branch": 3, "at": "q = (1/17, 0, 0)", "equivalent_wavevectors": 6, "frequency_cm-1": 35, "speed_km_per_s": 4.1, "lifetime_ps": 68, "percent_of_heat": 1.6}, {"branch": 2, "at": "q = (0, 1/17, 1/5)", "equivalent_wavevectors": 6, "frequency_cm-1": 30, "speed_km_per_s": 3.1, "lifetime_ps": 140, "percent_of_heat": 1.6}, {"branch": 4, "at": "q = (1/17, 0, 1/5)", "equivalent_wavevectors": 6, "frequency_cm-1": 44, "speed_km_per_s": 5.2, "lifetime_ps": 50, "percent_of_heat": 1.5}], "heat_capacity_weighted_anharmonic_linewidth_percent_of_frequency": 3.0, "that_linewidth_without_four_phonon_scattering_percent": 1.0, "cubic_forces_at_classical_thermal_displacements_percent_of_harmonic": 20, "four_phonon_percent_of_heat_carrying_phonons_scattering": 12, "tunnelling_percent_of_conductivity": 1}, "structure": {"cell": {"a": 3.243, "c": 12.524}, "sites": [["Ag", "2d", "1/3", "2/3", 0.246], ["Sc", "1a", 0, 0, 0], ["In", "1b", 0, 0, 0.5], ["O", "2d", "1/3", "2/3", 0.0805], ["O", "2d", "1/3", "2/3", 0.4126]], "relaxed_in": "r²SCAN", "starting_structure": "a calculated one from the Open Quantum Materials Database"}, "ground_state": {"method": "r²SCAN", "program": "dft", "energy_above_hull_meV_per_atom": 3, "magnetic_order": "none"}, "notes_on_the_results": {"notes": ["The conductivity would be 26% higher without four-phonon scattering, and 1% lower in the relaxation-time approximation. The rise without four-phonon scattering is more than those collisions' share suggests, partly since it rests on modes with little other scattering, which are sampled coarsely.", "Our own correction for the longest sound waves, which phono3py's mesh samples poorly, gives 8% of the conductivity.", "By the fitted force constants, the lowest optical mode at Γ is 33 cm⁻¹, moving the atoms mostly perpendicular to c, with 41% of its kinetic energy on In, 29% on O (18% on O1 and 11% on O2) and 27% on Sc; and the lowest mode of the waves that double the cell, at A, is 17 cm⁻¹, moving the atoms mostly perpendicular to c, with 56% of its kinetic energy on In, 29% on Ag and 15% on O (15% on O2). Under 40 cm⁻¹ the fit can be off by tens of cm⁻¹, and can hide a weak instability. A mode can be low because its atoms are heavy, so these shares needn't show which atom is held most loosely.", "A separate calculation of its harmonic spectrum, by frozen waves, found no imaginary mode at its own wavevectors."]}, "run_times": {"this_property": ["Drawing of randomly displaced supercells: 1 s on 4 vCPUs (AMD EPYC).", "r²SCAN single point, 82 runs: from 11 s (24 atoms, 20 k-points) to 45 s (32 atoms, 18 k-points) on 4 vCPUs (AMD EPYC), summing to 33 min.", "r²SCAN single point, 30 runs: from 8 s (32 atoms, 20 k-points) to 16 s (40 atoms, 20 k-points) on 16 vCPUs (AMD EPYC), summing to 6.1 min.", "r²SCAN DFPT permittivity and Born charges with their ground state (8 atoms, 225 k-points, further k-points of its own for the field's response): 12 s on 16 vCPUs (AMD EPYC).", "phono3py and FourPhonon, phonon Boltzmann transport with three-phonon scattering and randomly sampled four-phonon processes, after a fit of force constants to given forces (8 atoms, 1,445 three-phonon q-points): 5.1 min on 16 vCPUs (AMD EPYC).", "Together these used 5.3 vCPU-hours."]}}